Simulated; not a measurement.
{"formula": "Cu3Ag", "space_group": "I4/mmm", "property": "Bader charges", "method": {"name": "r²SCAN, with Bader's analysis of the density", "program": "our DFT code", "known_error": "In our tests on over 100 crystals, our DFT code's and VASP's mean charges of an element differed by 0.01 e in the median, and by about 0.3 e at most, in perchlorates, where our DFT code's match a calculation with all the electrons."}, "notes": ["A Bader charge is not an oxidation state: in a salt it's usually smaller, and in an alloy it also counts how the atoms share the space.", "Our own script averages the atoms' charges, and gives any maximum of the density on a bond between two like atoms of a non-metal or metalloid to those atoms.", "Electrons between the atoms, as in an electride, count as an atom's unless the density has a maximum there."], "caution": "The crystal's structure or ground state is in some doubt; see the notes after the results.", "values": {"mean_charges_e": {"Cu": 0.06, "Ag": -0.19}, "mean_basin_volumes_Å3": {"Cu": 12.0, "Ag": 15.6}}, "structure": {"cell": {"a": 3.722, "c": 7.471}, "sites": [["Cu", "2a", 0, 0, 0], ["Cu", "4d", 0, 0.5, 0.25], ["Ag", "2b", 0, 0, 0.5]], "relaxed_in": "r²SCAN", "starting_structure": "a calculated one from the Open Quantum Materials Database"}, "ground_state": {"method": "r²SCAN", "program": "our DFT code", "energy_above_hull_meV_per_atom": 102, "magnetic_order": "none"}, "notes_on_the_results": {"notes": ["The remaining notes are on the crystal's structure and ground state.", "Another structure of this formula, one from OQMD in space group P4/nmm, lies 44 meV per atom below the crystal."]}, "run_times": {"this_property": ["Our DFT code, r²SCAN single point with Bader charges (4 atoms, 3,888 k-points): 32 s on 4 vCPUs (Intel Xeon)."]}}